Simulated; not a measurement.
{"formula": "Ga2O3", "space_group": "C2/m", "property": "the gap, split-off energies, and Rashba and valley splittings of an insulator", "method": {"name": "a study of the band edges with spin–orbit coupling, starting from the crystal as relaxed in r²SCAN", "program": "dft", "settings": {"functional": "r2SCAN"}, "run_in": "r²SCAN with spin–orbit coupling", "as_run": ["The DFT code calculated the crystal again in r²SCAN with spin–orbit coupling, self-consistently and with no atom moved."], "in_general": "The DFT code finds the band edges self-consistently with spin–orbit coupling, on the ground state's structure. A Rashba or other linear coefficient is half the slope at which the spins' branches part, from where time reversal joins them. In r²SCAN, split-off energies lie typically 5% under the measurements in Carrier and Wei (arXiv:cond-mat/0403409). One giant Rashba splitting matches Sakano's photoemission (arXiv:1205.3005). The gaps are too narrow. The DFT code gives the levels and spins. Our own scripts take their differences and slopes, and take the crystal field out of a split-off energy by Hopfield's model."}, "notes": ["The DFT code calculated the crystal again in r²SCAN with spin–orbit coupling, self-consistently and with no atom moved.", "The crystal has an inversion, which with time reversal keeps every level twofold, so no band's spins are split."], "values": {"band_gap_with_spin–orbit_coupling_in_r²SCAN_in_eV": 3.02, "split-off_energy_of_the_valence_edge_in_r²SCAN_in_eV": null, "spin_splitting_at_the_valence_edge_in_r²SCAN_in_meV": 0, "linear_coefficient_of_the_valence_edge's_spin_splitting_in_r²SCAN_in_eV_Å": 0, "share_of_Rashba's_pattern_in_the_valence_edge's_spins_in_r²SCAN_in_%": 0, "share_of_the_valence_edge's_spins_on_one_axis_in_r²SCAN_in_%": null, "overall_share_of_the_valence_edge's_spins_on_one_axis_in_r²SCAN_in_%": null, "split-off_energy_of_the_conduction_edge_in_r²SCAN_in_eV": null, "spin_splitting_at_the_conduction_edge_in_r²SCAN_in_meV": 0, "linear_coefficient_of_the_conduction_edge's_spin_splitting_in_r²SCAN_in_eV_Å": 0, "share_of_Rashba's_pattern_in_the_conduction_edge's_spins_in_r²SCAN_in_%": 0, "share_of_the_conduction_edge's_spins_on_one_axis_in_r²SCAN_in_%": null, "overall_share_of_the_conduction_edge's_spins_on_one_axis_in_r²SCAN_in_%": null, "valley_splitting_of_the_valence_edge_in_r²SCAN_in_meV": 0}, "structure": {"cell": {"a": 12.257, "b": 3.039, "c": 5.808, "beta": 103.8}, "sites": [["Ga", "4i", 0.0905, 0, 0.2948], ["Ga", "4i", 0.3413, 0, 0.1855], ["O", "4i", 0.1642, 0, 0.6091], ["O", "4i", 0.1733, 0, 0.0635], ["O", "4i", 0.4963, 0, 0.7562]], "relaxed_in": "r²SCAN", "starting_structure": "a measured one from the Crystallography Open Database"}, "notes_on_the_results": {"notes": ["Band gap with the coupling: 3.02 eV, indirect, from a point near k = (0.99, 0.09, −0.5) to Γ, against 3.02 eV without it. At the conduction edge's k-point the direct gap is only 30 meV wider. Here k is in the reciprocal axes of the conventional cell.", "Without the coupling, neither edge is a threefold level that lies clear of the other bands, so no split-off energy is given."]}, "run_times": {"this_calculation": ["r²SCAN+SOC single point with band energies (10 atoms, 96 k-points, with a search for the band edges over many further k-points): 43 s on 16 vCPUs (AMD EPYC)."]}}